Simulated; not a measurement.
{"material": "Two layers of H-MoTe₂, antiparallel", "series": ["One layer on H-MoTe₂, antiparallel, on a common lattice: the upper layer changes", "H-MoTe₂ on one layer, antiparallel, on a common lattice: the lower layer changes", "Bilayers of one compound, trigonal prismatic (H), with a centre of inversion: the compound changes"], "method": "Plane-wave PAW DFT in VASP, with static nuclei and a dipole correction, for a free-standing stack. It's relaxed in r²SCAN+rVV10 at 380 eV and 12×12 k-points, and again in each of rev-vdW-DF2, optB86b-vdW and LDA, on that method's own lattice. The lattice is the lone layer's. HSE06-D3(BJ) gives single points on the r²SCAN+rVV10 structures, at 350 eV and 9×9 k-points. The RPA is a single point on PBEsol's orbitals at the r²SCAN+rVV10 structures, at 350 eV and 6×6 k-points in a cell 22 Å high, extrapolated from a response of up to 150 eV, without its long-wave term. Levels are generalised Kohn–Sham ones, on the mesh and the lines of symmetry, or for HSE06 on its mesh and at the main method's edges and valleys. Spin–orbit coupling is left out unless it's named, and starts with spin were tried in r²SCAN+rVV10. Each layer's type of structure is assumed, and it may never have been made in that form. The whole upper layer is shifted along the cell's long diagonal, and at each shift only its mean place in the plane is held. Each stacking keeps its symmetry, which in the hollows is threefold. Barriers and stresses are read from a Fourier series through those energies and slopes. Real bilayers switch by moving their walls, so the barrier gives no coercive field. The FFT grids are set by hand, so that compared runs share them, and VASP warns wherever one is under its accurate size.", "definitions": "In the eclipsed stacking the facing anions lie over each other, and the hollow ones are a third and two thirds of the cell's long diagonal from it. A stacking's letters are its planes' sites from the bottom, with capitals for the anions and a space between layers. Two layers are parallel if the sites run the same way from the first plane of each to its second. The binding energy is against the layers alone on the same lattice, per area of one interface, and a spacing is between the facing planes of atoms.", "known_errors": ["Against measurements, r²SCAN+rVV10's mean absolute error, as a share of their mean, is 16% for the steps of BN's and four dichalcogenides' parallel stacks of 2 to 6 layers (chiefly Wang et al., arXiv:2108.07659, and Cao et al., arXiv:2407.20303; 14 values, mostly too low; 18% in changes between like cases, with 13 of 16 the right way; mark met); 2.8% for a BN bilayer's steps up to 1.7 GPa (arXiv:2609.30491; 5 values, mostly too high; 13% in changes between like cases, with 10 of 10 the right way; mark met); 6% for the splittings at K between the layers of WSe₂ (2 values; 36% in changes between like cases, with 1 of 1 the right way; mark met); 7% for bilayers' shear modes (10 values, mostly too low; 29% in changes between like cases, with 4 of 4 the right way; mark met); 6% for their breathing modes (7 values, mostly too low; 48% in changes between like cases, with 5 of 5 the right way; mark met); 51% for a shear wall's width in WS₂ (Weston et al., arXiv:1911.12664, who don't define it; 1 value, too high; mark missed); 0.3% for hexagonal layers' lattice constants, against their bulk crystals' (11 values, mostly too high; 2.2% in changes between like cases, with 53 of 53 the right way; mark met); 1.6% for the distances between layers' middles, against their bulk crystals' (13 values, mostly too high; 3.4% in changes between like cases, with 67 of 67 the right way; mark met). The marks are our own, and were set beforehand.", "Barriers and binding energies weren't checked against measurements. In an early sample of these bilayers, the bridge's energy differs from the RPA's by 6% (40 cases, and 30% at worst) in r²SCAN+rVV10, and by 77% (40 cases, mostly above, and 124% at worst) in HSE06-D3(BJ). Neither the RPA nor HSE06-D3(BJ) has its own spacings, on which that energy depends steeply.", "The LDA has no long-range dispersion. Its binding energies in an early sample of bilayers differ from r²SCAN+rVV10's by 34% (144 cases, mostly below, and 50% at worst).", "In an early sample, Quantum ESPRESSO differs from VASP by 7% (47 cases, mostly below, and at worst −9.9 against +1.9 mV) in the step, and 11% (56 cases, mostly below, and 18% at worst) in the bridge's energy. Each such percentage is the sum of the differences' sizes over the sum of the values'. A later case can differ by more than the sample's worst.", "A Janus layer's own step differs between the codes through Quantum ESPRESSO's potentials, which were made for PBE. In one MoSSe layer its step is 11% under VASP's with PseudoDojo's and 5% over with SG15's, while harder potentials move VASP's by under 2%.", "Band edges and gaps weren't checked against measurements. These methods' gaps, HSE06's included, are usually under a free layer's quasiparticle gap."], "layers_from_the_bottom": [{"layer": "H-MoTe₂", "structure": "trigonal prismatic (H)", "r²SCAN+rVV10": {"own_lattice_constant_A": 3.536, "strain_percent": 0.0, "size_of_its_own_step_V": 0.0}}], "symmetry": "The pair has a centre of inversion at every shift, so no stacking has a dipole, and it isn't a sliding ferroelectric.", "lattice_constant_A": {"r²SCAN+rVV10": 3.536, "rev-vdW-DF2": 3.523, "optB86b-vdW": 3.518, "LDA": 3.465}, "binding_energy_in_the_lower_hollow_meV_per_A2": {"r²SCAN+rVV10": 22.18, "LDA": 15.68}, "stackings": {"first hollow": {"sites": "AbA BaB", "spacing_A": {"r²SCAN+rVV10": 3.527, "rev-vdW-DF2": 3.402, "optB86b-vdW": 3.405, "LDA": 3.28}, "upward_force_left_on_the_upper_layer_eV_per_A_per_cell": {"HSE06-D3(BJ)": -0.209}, "shear_mode_of_rigid_layers_per_cm": {"r²SCAN+rVV10": 16.3, "optB86b-vdW": 18.0, "LDA": 20.7}, "breathing_mode_of_rigid_layers_per_cm": {"r²SCAN+rVV10": 25.0, "rev-vdW-DF2": 26.5, "optB86b-vdW": 26.3, "LDA": 28.4}, "gap_eV": {"r²SCAN+rVV10": 1.142, "rev-vdW-DF2": 0.967, "rev-vdW-DF2 with spin–orbit coupling": 0.907, "optB86b-vdW": 0.972, "LDA": 0.893, "HSE06": 1.454}, "valence_and_conduction_edges_against_the_vacuum_above_eV": {"r²SCAN+rVV10": [-5.038, -3.897], "rev-vdW-DF2": [-5.042, -4.076], "rev-vdW-DF2 with spin–orbit coupling": [-4.96, -4.052], "optB86b-vdW": [-4.995, -4.023], "LDA": [-5.018, -4.125], "HSE06": [-5.166, -3.712]}, "their_places": {"r²SCAN+rVV10": ["K, with 50% and 50% on the layers from the bottom", "0.60 of the way from Γ to K, with 50% and 50% on the layers from the bottom"], "rev-vdW-DF2 with spin–orbit coupling": ["K, with 50% and 50% on the layers from the bottom", "0.60 of the way from Γ to K, with 50% and 50% on the layers from the bottom"], "HSE06": ["K, with 50% and 50% on the layers from the bottom", "0.60 of the way from Γ to K, with 50% and 50% on the layers from the bottom"]}}, "second hollow": {"sites": "AbA CbC", "energy_over_the_first_hollow_meV_per_cell": {"r²SCAN+rVV10": 36.49, "LDA": 61.7, "HSE06-D3(BJ)": 68.24, "RPA@PBEsol": 37.28}, "spacing_A": {"r²SCAN+rVV10": 3.714, "rev-vdW-DF2": 3.597, "optB86b-vdW": 3.606, "LDA": 3.55}, "upward_force_left_on_the_upper_layer_eV_per_A_per_cell": {"HSE06-D3(BJ)": -0.176}, "shear_mode_of_rigid_layers_per_cm": {"r²SCAN+rVV10": 9.1, "optB86b-vdW": 9.8, "LDA": 9.2}, "breathing_mode_of_rigid_layers_per_cm": {"r²SCAN+rVV10": 21.3, "rev-vdW-DF2": 21.9, "optB86b-vdW": 21.8, "LDA": 20.5}, "gap_eV": {"r²SCAN+rVV10": 1.171, "rev-vdW-DF2": 1.068, "rev-vdW-DF2 with spin–orbit coupling": 0.96, "optB86b-vdW": 1.072, "LDA": 1.084, "HSE06": 1.504}, "valence_and_conduction_edges_against_the_vacuum_above_eV": {"r²SCAN+rVV10": [-5.074, -3.903], "rev-vdW-DF2": [-5.088, -4.02], "rev-vdW-DF2 with spin–orbit coupling": [-4.957, -3.997], "optB86b-vdW": [-5.039, -3.967], "LDA": [-5.138, -4.053], "HSE06": [-5.206, -3.702]}, "their_places": {"r²SCAN+rVV10": ["K, with 50% and 50% on the layers from the bottom", "K, with 50% and 50% on the layers from the bottom"], "rev-vdW-DF2 with spin–orbit coupling": ["K, with 50% and 50% on the layers from the bottom", "0.60 of the way from Γ to K, with 50% and 50% on the layers from the bottom"], "HSE06": ["K, with 50% and 50% on the layers from the bottom", "K, with 50% and 50% on the layers from the bottom"]}}, "bridge": {"sites": "midway between the hollows", "energy_over_the_first_hollow_meV_per_cell": {"r²SCAN+rVV10": 34.33, "LDA": 53.02, "HSE06-D3(BJ)": 68.7, "RPA@PBEsol": 35.99}, "spacing_A": {"r²SCAN+rVV10": 3.727, "LDA": 3.546}, "upward_force_left_on_the_upper_layer_eV_per_A_per_cell": {"HSE06-D3(BJ)": -0.176}}, "eclipsed": {"sites": "AbA AcA", "energy_over_the_first_hollow_meV_per_cell": {"r²SCAN+rVV10": 91.81, "LDA": 105.84, "HSE06-D3(BJ)": 191.82}, "spacing_A": {"r²SCAN+rVV10": 4.234, "rev-vdW-DF2": 4.133, "optB86b-vdW": 4.136, "LDA": 4.15}, "upward_force_left_on_the_upper_layer_eV_per_A_per_cell": {"HSE06-D3(BJ)": -0.134}}}, "sliding_between_the_hollows": {"methods_agree_on_the_lower_hollow": "yes", "barrier_from_the_lower_hollow_meV_per_cell": {"r²SCAN+rVV10": 39.36, "LDA": 63.35}, "barrier_from_the_lower_hollow_meV_per_A2": {"r²SCAN+rVV10": 3.635, "LDA": 6.094}, "barrier_from_the_higher_hollow_meV_per_cell": {"r²SCAN+rVV10": 2.87, "LDA": 1.66}, "largest_shear_stress_out_of_the_lower_hollow_MPa": {"r²SCAN+rVV10": 672.0, "LDA": 1105.0}}, "r²SCAN+rVV10_along_the_long_diagonal": {"shift_from_the_eclipsed_stacking_A": [0.0, 1.021, 2.042, 2.552, 3.062, 3.573, 4.083, 5.104], "energy_meV_per_cell": [91.81, 60.81, 0.0, 15.32, 34.33, 39.26, 36.49, 67.49], "spacing_A": [4.234, 3.948, 3.527, 3.614, 3.727, 3.745, 3.714, 4.001]}, "second_code": {"method": "rev-vdW-DF2 in Quantum ESPRESSO, with PseudoDojo's norm-conserving potentials at 90 Ry, on VASP's structures", "bridge's_energy_over_the_first_hollow_meV_per_cell": {"Quantum ESPRESSO": 34.5}, "first_hollow's_step_mV": {"VASP": 0.0, "Quantum ESPRESSO": -0.4}}, "r²SCAN+rVV10_structure_in_the_first_hollow": {"cell_A": [[3.0624, -1.7681, 0.0], [3.0624, 1.7681, 0.0], [0.0, 0.0, 25.0]], "fractional_positions": {"Te": "0.0000 0.0000 0.2856; 0.0000 0.0000 0.4295; 0.3333 0.3333 0.5705; 0.3333 0.3333 0.7144", "Mo": "0.3333 0.3333 0.3575; 0.0000 0.0000 0.6425"}}, "run_times": ["rev-vdW-DF2 single point in Quantum ESPRESSO, 3 runs (6 atoms): 452 to 500 s each on 16 vCPUs (AMD EPYC, Intel Xeon)."]}